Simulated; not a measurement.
{"formula": "ThMgPd2Ge2", "space_group": "P-3m1", "property": "orbital make-up of the electronic states", "method": {"name": "r²SCAN, with Löwdin's projections of the states", "program": "our DFT code", "known_error": "In our tests on 61 crystals, our DFT code and VASP agreed within 0.05 eV on a centre and 1 point on a share nine times in ten, but another choice of orbitals often changes a share by 10 to 60% of itself, and typically moves a centre by 0.1 eV, or by 0.3 for an early metal's d and 0.7 for a metal's p."}, "notes": ["Our DFT code projects the states on free atoms' orbitals, made orthogonal by Löwdin's method, and our own script averages over energy, so counts and shares are approximate.", "A shell's centre is the mean energy of the middle 80% of its filled states, over all its element's atoms, and its marks are the means around their 10% and 90% points. Its count includes its share of the bonds, so a formally empty shell has one too.", "Energies are from the Fermi level, and states are counted down to −12 eV, or −17 for Th 6d, Ge 4s and Ge 4p. A shell may have gaps between its marks, so its centre is a mean and needn't be a level. Weight in a distant band can pull a mark far out, and the centre too.", "Densities of states are of both spins, and are converged to about 5%, except beside narrow peaks and in dips. Those at the Fermi level are averaged over about 0.1 eV, so beside a steep edge they take in its tail.", "The rest of the states lies in shells that aren't named, such as most elements' outer s, or in no orbital, as between the atoms. Most metals' empty p shells aren't projected on, so their neighbours' counts and shares take in part of that weight.", "The d shell of Th is wide enough to take in part of the neighbours' states, so its weight in the filled states and at the Fermi level can be too high.", "The f shell of Th is empty in the free atom, so its count is mixed in from other states, and its weight in the filled states and at the Fermi level depends much on the projection.", "These states are calculated without spin–orbit coupling, which would split Th 5f and Th 6d."], "structure": {"cell": {"a": 4.337, "c": 6.96}, "sites": [["Th", "1a", 0, 0, 0], ["Mg", "1b", 0, 0, 0.5], ["Pd", "2d", "1/3", "2/3", 0.3242], ["Ge", "2d", "1/3", "2/3", 0.7301]], "relaxed_in": "r²SCAN", "starting_structure": "a calculated one from the Alexandria database"}, "values": {"filled_shells": {"Th 6d": {"electrons_per_atom": 2.8, "centre_eV": -2.49, "lower_mark_eV": -7.4, "upper_mark_eV": -0.3}, "Th 5f": {"electrons_per_atom": 0.5, "centre_eV": -1.68, "lower_mark_eV": -4.9, "upper_mark_eV": -0.2}, "Pd 4d": {"electrons_per_atom": 9.3, "centre_eV": -3.52, "lower_mark_eV": -4.9, "upper_mark_eV": -1.9}, "Ge 4s": {"electrons_per_atom": 1.4, "centre_eV": -8.88, "lower_mark_eV": -9.9, "upper_mark_eV": -3.9}, "Ge 4p": {"electrons_per_atom": 3.2, "centre_eV": -2.92, "lower_mark_eV": -5.3, "upper_mark_eV": -0.5}}, "states_at_the_fermi_level_per_eV_per_atom": 0.5, "mean_states_per_eV_per_atom_in_ranges_from_the_fermi_level": {"−1.5 to 0 eV": 0.57, "−0.3 to 0 eV": 0.52, "0 to 0.3 eV": 0.46, "0 to 1.5 eV": 0.31}, "shares_at_the_fermi_level_percent": {"Ge 4p": 34, "Th 6d": 28, "Pd 4d": 20, "Th 5f": 9, "Ge 4s": 2, "the rest": 7}, "states_at_the_fermi_level_per_eV_per_atom_of_its_element": {"Th 6d": 0.85, "Th 5f": 0.26, "Pd 4d": 0.31, "Ge 4s": 0.024, "Ge 4p": 0.52}}, "ground_state": {"method": "r²SCAN", "program": "our DFT code", "energy_above_hull_meV_per_atom": 0, "magnetic_order": "none"}, "notes_on_the_results": {"notes": ["Within 1.5 eV of the Fermi level the density of states, per eV and atom and averaged over about 0.1 eV, is highest (0.75) at −1.15 eV. It stays above half of that from −1.48 to +0.53 eV. Within 1.5 eV of the Fermi level it is lowest (0.13) at +0.95 eV."]}, "run_times": {"this_property": ["Our DFT code, r²SCAN single point with density of states (6 atoms, 500 k-points, 3,240-point k-mesh for the density of states): 15 s on 16 vCPUs (Intel Xeon)."]}}